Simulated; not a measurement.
{"material": "amorphous Si₇₉Al₂₁ oxynitride with 27% N", "nominal_atomic_percent": {"Al": 7.87, "N": 16.89, "O": 45.66, "Si": 29.59}, "how_its_cells_were_made": "The learned potential PET-MAD-S 1.6 cooled 6 melts of about 100 atoms (starting temperature 4100 to 4400 K) at 90 to 96 K/ps, with its pressure corrected to DFT's, to 45% of their starting temperature, and then to 300 K in a few ps. VASP, in r²SCAN+rVV10 without spin, then relaxed each glass's atoms and volume at 0 K. Springs kept the hot anions from pairing. So fast a quench leaves more disorder than a real glass has, and the composition may really crystallise or unmix.", "cell": "Number 3 of 6. One cell's values scatter about the glass's.", "atoms_in_the_cell": {"Al": 8, "N": 16, "O": 44, "Si": 28}, "structure": {"method": "A learned potential's quench, last relaxed in r²SCAN+rVV10 by our DFT code.", "cubic_cell_side_angstrom": 10.661, "positions_angstrom": {"Al": [[6.27, 5.17, 8.97], [9.41, 1.71, 10.22], [10.27, 9.49, 4.41], [0.03, 5.47, 6.72], [0.85, 0.03, 2.33], [10.5, 6.62, 10.19], [4.35, 2.49, 8.57], [3.82, 6.95, 2.53]], "N": [[2.6, 2.99, 9.09], [10.18, 3.07, 9.27], [4.51, 2.13, 6.74], [5.13, 7.69, 1.42], [6.52, 6.82, 9.88], [2.65, 0.27, 2.71], [4.18, 8.01, 9.25], [0.01, 7.18, 1.33], [0.33, 4.67, 4.98], [2.43, 8.34, 7.56], [7.89, 7.29, 1.67], [9.35, 8.03, 3.83], [0.55, 9.88, 5.96], [3.74, 8.25, 3.93], [6.49, 8.33, 4.01], [5.33, 1.18, 1.62]], "O": [[7.5, 4.9, 4.91], [9.47, 2.97, 3.56], [5.89, 9.67, 10.42], [5.79, 6.02, 3.15], [10.57, 5.61, 8.73], [1.47, 7.59, 10.08], [1.07, 9.2, 3.4], [4.73, 4.26, 9.3], [2.52, 4.92, 0.36], [5.5, 1.54, 9.47], [7.95, 7.17, 6.07], [9.26, 1.81, 1.24], [7.64, 4.07, 9.19], [9.0, 5.6, 10.47], [9.31, 0.94, 6.89], [3.06, 2.77, 1.75], [0.61, 1.87, 5.41], [0.01, 9.04, 8.38], [3.54, 0.48, 0.17], [1.02, 3.82, 7.15], [10.04, 0.38, 3.27], [4.94, 1.95, 4.09], [3.14, 5.38, 2.74], [8.07, 9.43, 7.93], [7.51, 1.21, 3.24], [6.47, 3.54, 2.83], [2.58, 8.21, 1.74], [6.75, 0.67, 6.69], [6.32, 5.45, 7.27], [9.37, 5.47, 2.89], [0.87, 4.03, 2.34], [8.44, 9.71, 5.37], [4.99, 8.12, 6.43], [9.18, 0.09, 9.81], [0.3, 7.17, 6.49], [4.9, 10.34, 5.19], [1.02, 1.24, 7.9], [4.47, 10.32, 7.74], [2.67, 5.78, 8.64], [5.01, 4.34, 4.98], [0.71, 9.86, 0.81], [8.95, 4.97, 7.17], [2.72, 3.24, 5.01], [9.06, 7.97, 9.93]], "Si": [[1.21, 3.36, 5.54], [5.41, 8.06, 10.44], [0.83, 8.59, 7.02], [9.2, 4.52, 8.99], [2.69, 9.27, 3.13], [4.29, 2.92, 5.25], [4.1, 8.75, 7.66], [3.58, 1.22, 1.66], [3.09, 4.52, 9.57], [5.14, 0.56, 6.54], [10.35, 4.34, 3.45], [5.2, 0.49, 10.65], [7.96, 6.89, 0.03], [6.21, 4.68, 3.96], [9.43, 7.03, 2.48], [6.4, 7.43, 2.5], [0.25, 0.77, 6.55], [9.24, 9.36, 9.04], [1.15, 8.32, 0.94], [9.02, 1.64, 2.82], [8.0, 8.19, 4.81], [7.61, 5.61, 6.37], [8.11, 10.55, 6.76], [6.08, 1.94, 2.92], [5.04, 8.73, 4.89], [2.41, 4.26, 1.87], [2.65, 7.37, 8.94], [1.04, 2.77, 8.48]]}}, "density": {"method": "The volume that VASP's r²SCAN+rVV10 gave after the learned potential's quench.", "known_error": "It was 4% from the measured density (root mean square) in 45 oxide glasses and dense films.", "g_per_cm3": 2.65}, "thermal_conductivity": {"method": "Calculated by the harmonic theory of Allen and Feldman, in r²SCAN+rVV10 without spin, by our plane-wave PAW DFT code. That relaxed the cell's atoms again at its volume, to 0.003 eV/Å, and found its force constants by perturbation theory, at 500 eV and Γ. They were interpolated to 4×4×4 wavevectors, with the long-ranged forces of the Born charges. A mode's diffusivity sums its couplings to the others by the heat flux, and we gave that sum's delta function a Gaussian's standard deviation of 1.7 meV, which is four spacings of the lower half of the modes. The modes have Bose–Einstein statistics, and the structure is frozen at every temperature. Anharmonicity, the long free paths of sound waves, any electrons' heat and a film's interfaces are left out.", "known_error": "It usually reads low, and it failed its check on films. For about 55 bulk oxide glasses at room temperature, it gave a median 0.8 of the measured value, and 0.65 to 1.1 for eight in ten. About a quarter of those were measured as diffusivities, which we multiplied by our own heat capacities. For 19 oxide and nitride films the median was 0.8 too, but that range was 0.5 to 1.6, and it predicted the changes between one laboratory's films no better than assuming none. In–Zn and In–Ga–Zn oxides read 0.45 to 0.75, and no oxide of Hf or Zr could be checked. Other temperatures are nearly unchecked, and the cold values can be much lower still, as Si₃N₄'s was at 100 K.", "at_300_k_w_per_m_k": 1.15, "along_x_y_and_z_at_300_k_w_per_m_k": [1.18, 1.2, 1.05], "by_temperature_w_per_m_k": {"100 K": 0.482, "150 K": 0.73, "200 K": 0.912, "250 K": 1.05, "300 K": 1.15, "400 K": 1.28, "500 K": 1.37, "600 K": 1.42}}, "dielectric_response": {"method": "Perturbation theory in r²SCAN+rVV10 by our DFT code, on a shifted 2×2×2 mesh, with the ions' part from the harmonic modes at Γ. One soft mode can dominate that part in a cell.", "known_error": "These weren't themselves checked against measurements. In 356 oxide cells both constants were a median 2% above those of a method in VASP, whose static constant erred by about 25% against measured oxides. That one was 1.6 to 1.8 times too high for five of nine films with much La or Zr, and only 0.4 to 0.6 of the four highest measured constants, those of Nb₂O₅, SrTa₂O₆, LaLuO₃ and a bismuth borate.", "electronic_dielectric_constant": 2.72, "static_dielectric_constant": 5.78, "mean_born_charges_e": {"Al": 2.73, "N": -2.09, "O": -1.78, "Si": 3.21}}, "run_times": ["r²SCAN+rVV10 relaxation, perturbation theory with a field and Allen–Feldman sums in our DFT code (96 atoms): 357 s on 16 vCPUs (AMD EPYC)."]}